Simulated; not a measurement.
{"formula": "RuRhP", "space_group": "Pnma", "property": "band gap", "method": {"name": "HSE06, without phonons or spin–orbit coupling", "program": "dft", "known_error": "In our tests HSE06 closed several narrow gaps, of up to 0.3 eV, and an optical one of 0.75 eV. A zero can also be false where the real crystal has a lower symmetry."}, "values": {"band_gap_eV": 0.0}, "structure": {"cell": {"a": 6.103, "b": 3.855, "c": 6.769}, "sites": [["Ru", "4c", 0.1443, 0.25, 0.0698], ["Rh", "4c", 0.0429, 0.25, 0.6581], ["P", "4c", 0.2696, 0.25, 0.384]], "relaxed_in": "r²SCAN", "starting_structure": "a calculated one from the Alexandria database"}, "ground_state": {"method": "r²SCAN", "program": "dft", "energy_above_hull_meV_per_atom": 88, "band_gap_eV": 0.0, "magnetic_order": "none"}, "run_times": {"this_property": ["HSE06 single point with band energies (12 atoms, 108 k-points, bands at 14 k-points): 39 s on 16 vCPUs (Intel Xeon)."]}}